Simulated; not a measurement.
{"formula": "BaBiAsO6", "space_group": "P312", "property": "lattice thermal conductivity", "of": {"temperature_K": 300}, "method": {"name": "the phonons' Boltzmann equation with three-phonon, four-phonon and isotope scattering, and wave-like tunnelling between branches, on forces from r²SCAN", "program": "The DFT code, phono3py 4.13 and FourPhonon 1.3, with our own scripts for the force constants", "known_error": "In our test of r²SCAN near 300 K on 44 crystals that are bonded in three dimensions, it lay typically 13% above single crystals' measured values and 50% above polycrystals', and one in ten was off by a factor of 2."}, "notes": ["Bi and As are ordered here on sites with like surroundings, over which a real sample may mix them at random. The conductivity is the ordered model's. Scattering by disorder is left out, so the disordered alloy's may be several times lower, above all where it mixes unlike masses.", "The conductivity is a mean over directions, for the perfect lattice as it is at 0 K, whether or not that survives to this temperature.", "The force constants were fitted to the forces in 158 randomly displaced supercells, with Born charges found by perturbation theory with r²SCAN.", "The strongest bonds set the cubic forces' share, which says little of a loosely held atom.", "The carriers' medians are weighted by the heat that each mode carries, and that of the free path needn't be the product of the other two. These medians follow whichever modes still carry the heat, so more scattering can raise them.", "Branches are counted from the lowest at each wavevector.", "The phonons' mesh has 1,089 wavevectors, and a listed mode's share of the heat is that of all its equivalent wavevectors together. The modes nearest Γ also stand for the longer waves that the mesh misses, so their shares, and those of the lowest frequencies, depend on the mesh.", "Tunnelling between branches is in the conductivity, and is left out of the shares of the heat and of the medians.", "Wavevectors q are in the reciprocal axes of the conventional cell.", "The vibrations are calculated without spin–orbit coupling, which can shift them with such heavy atoms.", "The remaining notes are on the crystal's structure and ground state.", "The gap in r²SCAN is typically 20 to 30% too narrow, by our tests."], "caution": "Some of these results are doubtful; see the notes after them.", "values": {"conductivity_W_per_m_K": 4.7, "conductivity_by_axis_W_per_m_K": {"a": 5.4, "b": 5.4, "c": 3.4}, "isotopically_pure_conductivity_W_per_m_K": 4.7, "conductivity_in_100_nm_grains_W_per_m_K": 3.4, "conductivity_by_axis_within_one_100_nm_grain_W_per_m_K": {"a": 4.0, "b": 4.0, "c": 2.3}, "frequency_below_which_heat_is_carried_in_100_nm_grains_cm-1": {"50%": 62, "90%": 161}, "percent_of_heat_by_the_lowest_three_branches_in_100_nm_grains": 70, "lattice_thermal_diffusivity_mm2_per_s": 2.3, "isochoric_heat_capacity_MJ_per_m3_K": 2.04, "heat_carriers": {"median_free_path_nm": 24, "median_speed_km_per_s": 2.3, "median_lifetime_ps": 11, "percent_of_heat_capacity_that_carries_half_the_heat": 2.0}, "frequency_below_which_heat_is_carried_cm-1": {"50%": 56, "90%": 140}, "percent_of_heat_by_frequency_cm-1": {"0 to 50": 42, "50 to 100": 41, "100 to 150": 8, "150 to 200": 2, "200 to 250": 1, "250 to 300": 2, "over 300": 4}, "percent_of_heat_by_branch": {"1": 23, "2": 27, "3": 27, "4": 5, "5": 3, "6": 2, "7 to 27": 13}, "modes_that_carry_the_most_heat": [{"branch": 3, "at": "q = (1/11, 0, 0)", "equivalent_wavevectors": 6, "frequency_cm-1": 37, "speed_km_per_s": 5.5, "lifetime_ps": 32, "percent_of_heat": 6.2}, {"branch": 2, "at": "q = (1/11, 0, 1/9)", "equivalent_wavevectors": 12, "frequency_cm-1": 25, "speed_km_per_s": 2.6, "lifetime_ps": 65, "percent_of_heat": 5.0}, {"branch": 3, "at": "q = (1/11, 0, 1/9)", "equivalent_wavevectors": 12, "frequency_cm-1": 43, "speed_km_per_s": 4.9, "lifetime_ps": 13, "percent_of_heat": 3.5}, {"branch": 1, "at": "q = (1/11, 0, 1/9)", "equivalent_wavevectors": 12, "frequency_cm-1": 22, "speed_km_per_s": 3.0, "lifetime_ps": 31, "percent_of_heat": 3.0}, {"branch": 3, "at": "q = (0, 0, 1/9)", "equivalent_wavevectors": 2, "frequency_cm-1": 27, "speed_km_per_s": 4.1, "lifetime_ps": 59, "percent_of_heat": 2.2}, {"branch": 3, "at": "q = (1/11, 1/11, 0)", "equivalent_wavevectors": 6, "frequency_cm-1": 63, "speed_km_per_s": 5.0, "lifetime_ps": 18, "percent_of_heat": 2.1}, {"branch": 2, "at": "q = (1/11, 0, 0)", "equivalent_wavevectors": 6, "frequency_cm-1": 20, "speed_km_per_s": 3.0, "lifetime_ps": 26, "percent_of_heat": 1.6}, {"branch": 3, "at": "q = (1/11, 1/11, 1/9)", "equivalent_wavevectors": 6, "frequency_cm-1": 69, "speed_km_per_s": 4.8, "lifetime_ps": 14, "percent_of_heat": 1.5}], "heat_capacity_weighted_anharmonic_linewidth_percent_of_frequency": 1.4, "cubic_forces_at_classical_thermal_displacements_percent_of_harmonic": 14, "four_phonon_percent_of_heat_carrying_phonons_scattering": 7, "tunnelling_percent_of_conductivity": 3}, "structure": {"cell": {"a": 5.277, "c": 5.786}, "sites": [["Ba", "1a", 0, 0, 0], ["Bi", "1d", "1/3", "2/3", 0.5], ["As", "1f", "2/3", "1/3", 0.5], ["O", "6l", 0.4003, 0.0355, 0.6898]], "relaxed_in": "r²SCAN", "starting_structure": "a calculated one from the Alexandria database"}, "ground_state": {"method": "r²SCAN", "program": "dft", "energy_above_hull_meV_per_atom": 106, "magnetic_order": "none"}, "notes_on_the_results": {"notes": ["The conductivity would be 8% higher without four-phonon scattering, and unchanged in the relaxation-time approximation.", "Our own correction for the longest sound waves, which phono3py's mesh samples poorly, gives 10% of the conductivity.", "The grains' walls are taken to scatter every phonon. The conductivity in grains includes 0.14 W/(m K) of tunnelling, which was calculated again with the walls' scattering added to the modes' widths. The values by axis within one grain include tunnelling.", "By the fitted force constants, the lowest optical mode at Γ is 91 cm⁻¹, moving the atoms mostly perpendicular to c, with 73% of its kinetic energy on Ba and 15% on Bi; and the lowest mode of the waves that double the cell, at L, is 35 cm⁻¹, moving the atoms mostly perpendicular to c, with 43% of its kinetic energy on Ba, 31% on Bi and 18% on O. Under 40 cm⁻¹ the fit can be off by tens of cm⁻¹, and can hide a weak instability. A mode can be low because its atoms are heavy, so these shares needn't show which atom is held most loosely.", "A separate calculation of its harmonic spectrum, by frozen waves, found no imaginary mode at its own wavevectors."]}, "run_times": {"this_property": ["Drawing of randomly displaced supercells: 2 s on 4 vCPUs (AMD EPYC).", "r²SCAN single point, 146 runs: from 11 s (27 atoms, 9 k-points) to 45 s (45 atoms, 2×2×2 k-mesh) on 4 vCPUs (Intel Xeon), summing to 59 min.", "r²SCAN single point, 16 runs (45 atoms): from 6 s to 19 s (both of those: 12 k-points) on 16 vCPUs, summing to 3.1 min.", "r²SCAN DFPT permittivity and Born charges with their ground state (9 atoms, 5×5×5 k-mesh, further k-points of its own for the field's response): 10 s on 16 vCPUs (Intel Xeon).", "phono3py and FourPhonon, phonon Boltzmann transport with three-phonon scattering and randomly sampled four-phonon processes, after a fit of force constants to given forces (9 atoms, 1,089 three-phonon q-points): 4.3 min on 16 vCPUs (AMD EPYC).", "Together these used 5.9 vCPU-hours."]}}